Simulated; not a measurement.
{"formula": "C6H7K2NO9S", "space_group": "P-1", "property": "effective masses", "method": {"name": "r²SCAN+rVV10 without spin–orbit coupling or phonons, as the bare bands' conductivity masses, averaged over each edge's carriers at 300 K", "program": "The DFT code and BoltzTraP2 26.3.1"}, "notes": ["A carrier's mass is the harmonic mean over directions.", "The distance to the next band is the least at one k-point, among the states within 0.1 eV of the edge.", "A density-of-states mass gives the effective density of states at 300 K, and can lie under the conductivity mass where a band isn't parabolic.", "Values are capped at 50 mₑ. A heavier mass is only rough, and the interpolation's noise can make it far too light.", "Coordinates of k are in the reciprocal axes of the conventional cell.", "The remaining notes are on the crystal's structure and ground state.", "The gap in r²SCAN+rVV10 is typically 20 to 30% too narrow, by our tests."], "caution": "Some of these results are doubtful; see the notes after them.", "values": {"electron_mass_mₑ": 15, "electron_masses_by_direction_mₑ": {"at 4° from the normal to the bc plane": 6.3, "along b": 23, "normal to the ab plane": "over 50"}, "electron_density_of_states_mass_mₑ": 10, "effective_density_of_conduction_states_at_300_K_per_cm3": 8e+20, "conduction_bottom_at": "zone-boundary point k = (0.5, −0.5, 0.5)", "distance_to_the_next_conduction_band_eV": 0.06, "hole_mass_mₑ": "over 50", "hole_masses_by_direction_mₑ": {"at 5° from the normal to the bc plane": "over 50", "at 2° from b": "over 50", "normal to the ab plane": "over 50"}, "hole_density_of_states_mass_mₑ": 16, "effective_density_of_valence_states_at_300_K_per_cm3": 1.6e+21, "valence_top_at": "zone-boundary point k = (0.5, −0.5, 0.5)", "distance_to_the_next_valence_band_eV": 0.12}, "structure": {"cell": {"a": 6.906, "b": 7.328, "c": 12.307, "alpha": 105.8, "beta": 92.28, "gamma": 97.17}, "sites": [["K", "2i", 0.0765, 0.3024, 0.3629], ["K", "2i", 0.3074, 0.8145, 0.3608], ["C", "2i", 0.2332, 0.6599, 0.0278], ["C", "2i", 0.249, 0.7437, 0.9411], ["C", "2i", 0.2455, 0.4634, 0.0071], ["C", "2i", 0.2772, 0.6368, 0.8285], ["C", "2i", 0.2796, 0.3525, 0.8989], ["C", "2i", 0.2978, 0.4392, 0.8139], ["O", "2i", 0.0494, 0.3416, 0.5945], ["O", "2i", 0.0832, 0.0644, 0.6606], ["O", "2i", 0.2084, 0.4747, 0.1933], ["O", "2i", 0.2158, 0.198, 0.0719], ["O", "2i", 0.2842, 0.7119, 0.7464], ["O", "2i", 0.299, 0.1427, 0.5211], ["O", "2i", 0.3514, 0.3374, 0.7093], ["O", "2i", 0.3423, 0.6138, 0.5198], ["O", "2i", 0.3614, 0.0801, 0.2507], ["N", "2i", 0.2232, 0.3756, 0.0946], ["H", "2i", 0.2081, 0.7433, 0.1118], ["H", "2i", 0.2357, 0.894, 0.9556], ["H", "2i", 0.2948, 0.2026, 0.8834], ["H", "2i", 0.3227, 0.6257, 0.5999], ["H", "2i", 0.302, 0.1082, 0.1849], ["H", "2i", 0.4817, 0.6507, 0.519], ["H", "2i", 0.5022, 0.861, 0.7465], ["S", "2i", 0.1794, 0.2105, 0.6144]], "relaxed_in": "r²SCAN+rVV10", "starting_structure": "a measured one from the Crystallography Open Database"}, "ground_state": {"method": "r²SCAN+rVV10", "program": "dft", "energy_above_hull_meV_per_atom": 279, "magnetic_order": "none"}, "notes_on_the_results": {"notes": ["Electrons, whose edge lies at the zone-boundary point k = (0.5, −0.5, 0.5): 6.30 mₑ at 4° from the normal to the bc plane, 23.4 along b and 20000 normal to the ab plane, with a harmonic mean of 14.9. Their density-of-states mass, with all bands and valleys, is 10.1 mₑ. At the edge's own wavevector, the next band lies 0.25 eV higher. Among the states within 0.1 eV of the edge, that vertical distance falls to about 0.06 eV.", "Holes, whose edge lies at the zone-boundary point k = (0.5, −0.5, 0.5): 63 mₑ at 5° from the normal to the bc plane, 76 at 2° from b and 1500 normal to the ab plane, with a harmonic mean of 100. Their density-of-states mass, with all bands and valleys, is 15.8 mₑ. At the edge's own wavevector, the next band lies 0.23 eV lower. Among the states within 0.1 eV of the edge, that vertical distance falls to about 0.12 eV."], "on_the_method": {"known_error": "We have no test on bands as narrow as its electrons' and holes', whose masses depend strongly on the functional, and whose real carriers often hop as small polarons."}}, "run_times": {"this_property": ["r²SCAN+rVV10 single point with band energies, 4 runs (52 atoms, 18 k-points): from 22 s (bands at 56 k-points) to 68 s (bands at 320 k-points) on 16 vCPUs (AMD EPYC), summing to 3.0 min.", "BoltzTraP2, band interpolation and Boltzmann transport (52 atoms, 4 bands, 90 irreducible k-points): 3 s on 4 vCPUs (AMD EPYC).", "Together these used 48 vCPU-minutes."]}}